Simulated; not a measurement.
{"property": "core-level binding energies and their shifts (XPS)", "surface": "bare TiN(100)", "species": "imidazole (imidazole), adsorbed whole. 1 of its N is bonded to 1 Ti of the surface.", "structure_from": "r²SCAN+rVV10 in our DFT code relaxed it, after a search with a learned potential. It's the lowest structure found in which the adsorbate stays whole, and its reactions, which may lead lower, weren't searched for. In that functional it lies at -1.14 eV from the clean slab and the free adsorbate.", "series": ["Core levels after adsorption of aromatic rings on bare TiN(100), changing the ring", "Core levels after adsorption of imidazole on the metals, nitrides and oxides that meet in selective deposition, changing the surface"], "slab": "The slab was cut from the bulk crystal, with 4 atomic layers. The lowest 2 are held at the bulk's places. Here its cell has 52 Ti, 54 N, 3 C and 4 H in all, on 1.16 nm², which makes 0.86 of the added species per nm².", "definition": "A binding energy is the energy that takes one electron out of that atom's core shell, with the other electrons relaxed and the nuclei held, as in the main line of an X-ray photoelectron spectrum (XPS). It counts from the Fermi level. For a shift from a gas, the clean face's work function is added. A shift is this line less the other, so that a positive one is a higher binding energy. Its initial-state part is the change in the depth of the shell's Kohn–Sham level without a hole, and its final-state part is the rest, which is negative where the hole is better screened. Satellites, multiplets and vibrations are left out.", "method": "Plane-wave PAW DFT in VASP 6.6.1, in r²SCAN, RPBE and PBEsol, all on that one structure, with a cutoff of 450 eV, real-space projectors, Gaussian smearing of 0.15 eV, a Γ-centred 3×3 mesh, and the Coulomb kernel cut off across the vacuum. The PAW files are Ti_sv, N_GW, C and H. Each energy is the difference of two self-consistent total energies, with and without the hole (ΔSCF). The hole is spherical and has no spin, and the rest of the core is frozen. The runs have no spin. The electron goes to the Fermi level. Our own classical correction, for a charge and its mirror image with the calculated dipole, takes out the repulsion of the hole's periodic images. Charges are Bader's, from critic2, and count the hole's own. They're only a rough guide to a shift, since a hole makes its atom's basin swell, and the border between two atoms of one element moves easily. So a species' gain of Bader electrons overstates what the hole draws from the slab, most of all where its atom is bonded to the surface. A bond here is a distance within about 0.4 Å of the sum of two covalent radii.", "scale": "The calculation gives only differences, so each functional is made to match one measured line of each element, which no shift depends on: N 1s at 405.52 eV in NH3 gas (as given by Jana and Herbert, 2023); C 1s at 290.84 eV in CH4 gas (as given by Wang and Chong, 2025); Ti 2p3/2 at 453.8 eV from the Fermi level in titanium (as given by the X-Ray Data Booklet).", "known_errors": "Our lab check was on faces of metals, clean and with atoms or small molecules. r²SCAN missed 19 measured shifts of the substrate's own top atoms by 0.07 eV on average, or 20% of their mean size (RPBE by 0.06 eV and PBEsol by 0.06 eV), and by 0.1 at most, and had the right sign in 15 of the 15 of 0.2 eV or more. It missed 34 binding energies by 0.20 eV on average, or 0.05% (RPBE by 0.26 eV and PBEsol by 0.27 eV), and by 0.7 at most. In a change of those from one species or surface to another it missed by 0.29 eV, or 23% of the changes' mean size. That met our own marks. It had no case like this one, with such a species on this sort of substrate, so these values' errors may be larger. The scale of Ti is set in a metallic crystal, and carries over to other materials less well. On such scales r²SCAN's binding energies of gases were off from measurements by -0.1 to +0.1 eV for Sn, -1.2 to -0.3 eV for Ti, -1.1 to -0.3 eV for Cr, +0.3 to +0.4 eV for Fe and +0.2 to +0.9 eV for Co (at most 0.3%), and no other element was tested. A distance between such a line and another element's has that error too, and shifts between like compounds should be surer. On the molecules by which we chose the PAW files, r²SCAN's shifts differed on average from those of all-electron PySCF, whose whole core relaxes, by 0.04 eV for N (1%; 8 molecules; 0.02 eV in the final-state part alone), 0.05 eV for C (1%; 10 molecules; 0.03 eV in the final-state part alone) and 0.09 eV for Ti (3%; 3 molecules; 0.10 eV in the final-state part alone). In tests on Al, Cu or Ru, a line moved by 0.02 eV on average and 0.07 at most with the holes twice as far apart, at the same coverage (6 holes, in PBEsol); by 0.01 eV on average and 0.02 at most with a finer k-mesh (6 holes, in PBEsol); by 0.04 eV on average and 0.14 at most with a cutoff of 600 eV and exact projectors (6 holes, in r²SCAN). At the top of a tall species the holes' distance moved one by 0.11 eV. No thicker slab of a metal was tested. No shift of a surface species from a free molecule was checked against measurements, and such a one also has the error of the face's vacuum level. The lines are for this coverage, and include the field of the species in the other cells. In three PBEsol tests outside metals, a quarter of the coverage moved a line by 0.14 to 0.37 eV, or 14 to 27% of the species' change to the vacuum level. A line also depends on its structure: bonds 0.02 Å shorter moved one molecule's Hf 4f by 0.22 eV.", "substrate": {"about": "Its own lines are of a hole in a supercell of 128 atoms of the bulk crystal, at the slab's calculated lattice. The scales' crystals have lattices of their own, so even a pure metal's line can differ a little from the one that sets its scale.", "binding_energy_eV": {"Ti 2p3/2": {"r²SCAN": 454.73, "RPBE": 454.75, "PBEsol": 454.76}, "N 1s": {"r²SCAN": 397.22, "RPBE": 397.22, "PBEsol": 397.43}}, "clean_face's_work_function_eV": {"r²SCAN": 2.71, "RPBE": 2.63, "PBEsol": 2.91}, "work_function_with_the_species_in_r²SCAN_eV": 1.5}, "lines": [{"line": "N 1s", "atom": "N1", "which_is": "N in imidazole, bonded to 2 C, and to Ti of the surface", "atoms_like_it_with_itself": 1, "bond_lengths_ang": {"C": [1.32, 1.37], "surface Ti": [2.25]}, "height_over_the_clean_face's_outermost_heavy_atom_ang": 2.2, "doubt": "With a hole in every cell the work function is under 2 eV, so the species probably draws too many electrons. In one such test, putting the holes twice as far apart cut those by 30%, and the line by 0.11 eV.", "binding_energy_eV": {"r²SCAN": 399.95, "RPBE": 399.83, "PBEsol": 399.99}, "shifts": [{"from": "the substrate's own line", "eV": {"r²SCAN": 2.73, "RPBE": 2.61, "PBEsol": 2.55}, "initial-state_part_in_r²SCAN_eV": 1.99, "final-state_part_in_r²SCAN_eV": 0.74}, {"from": "free imidazole's N bonded to 2 C", "eV": {"r²SCAN": -1.67, "RPBE": -1.8, "PBEsol": -1.55}, "initial-state_part_in_r²SCAN_eV": 1.65, "final-state_part_in_r²SCAN_eV": -3.32}], "in_r²SCAN": {"bader_charge_without_and_with_the_hole_e": [-1.32, -1.24], "species'_gain_of_bader_electrons_with_the_hole": 0.9, "correction_for_the_hole's_images_already_included_eV": 0.0}}, {"line": "C 1s", "atom": "C2", "which_is": "C in imidazole, bonded to H and 2 N", "atoms_like_it_with_itself": 1, "bond_lengths_ang": {"H": [1.08], "N": [1.32, 1.35]}, "height_over_the_clean_face's_outermost_heavy_atom_ang": 2.9, "doubt": "With a hole in every cell the work function is under 2 eV, so the species probably draws too many electrons. In one such test, putting the holes twice as far apart cut those by 30%, and the line by 0.11 eV.", "binding_energy_eV": {"r²SCAN": 286.74, "RPBE": 286.59, "PBEsol": 286.71}, "shifts": [{"from": "free imidazole's C bonded to H and 2 N", "eV": {"r²SCAN": -2.47, "RPBE": -2.56, "PBEsol": -2.34}, "initial-state_part_in_r²SCAN_eV": 1.19, "final-state_part_in_r²SCAN_eV": -3.66}], "in_r²SCAN": {"bader_charge_without_and_with_the_hole_e": [1.03, -0.31], "species'_gain_of_bader_electrons_with_the_hole": 0.99, "correction_for_the_hole's_images_already_included_eV": 0.0}}, {"line": "N 1s", "atom": "N3", "which_is": "N in imidazole, bonded to H and 2 C", "atoms_like_it_with_itself": 1, "bond_lengths_ang": {"H": [1.0], "C": [1.35, 1.37]}, "height_over_the_clean_face's_outermost_heavy_atom_ang": 4.3, "doubt": "With a hole in every cell the work function is under 2 eV, so the species probably draws too many electrons. In one such test, putting the holes twice as far apart cut those by 30%, and the line by 0.11 eV. The hole draws much of an electron from the slab, although it lies over 4 Å above the surface. That state may be weak in a spectrum, whose main line would then lie higher.", "binding_energy_eV": {"r²SCAN": 401.97, "RPBE": 401.73, "PBEsol": 401.89}, "shifts": [{"from": "the substrate's own line", "eV": {"r²SCAN": 4.75, "RPBE": 4.51, "PBEsol": 4.45}, "initial-state_part_in_r²SCAN_eV": 3.79, "final-state_part_in_r²SCAN_eV": 0.96}, {"from": "free imidazole's N bonded to H and 2 C", "eV": {"r²SCAN": -2.06, "RPBE": -2.28, "PBEsol": -2.0}, "initial-state_part_in_r²SCAN_eV": 1.18, "final-state_part_in_r²SCAN_eV": -3.24}], "in_r²SCAN": {"bader_charge_without_and_with_the_hole_e": [-1.33, -1.26], "species'_gain_of_bader_electrons_with_the_hole": 1.04, "correction_for_the_hole's_images_already_included_eV": 0.0}}, {"line": "C 1s", "atom": "C4", "which_is": "C in imidazole, bonded to H, C and N", "atoms_like_it_with_itself": 1, "bond_lengths_ang": {"H": [1.08], "C": [1.37], "N": [1.37]}, "height_over_the_clean_face's_outermost_heavy_atom_ang": 3.0, "doubt": "With a hole in every cell the work function is under 2 eV, so the species probably draws too many electrons. In one such test, putting the holes twice as far apart cut those by 30%, and the line by 0.11 eV.", "binding_energy_eV": {"r²SCAN": 286.4, "RPBE": 286.23, "PBEsol": 286.33}, "shifts": [{"from": "free imidazole's C bonded to H, C and N (the one at 290.84 eV in r²SCAN, 1.37 and 1.37 Å from its heavy neighbours)", "eV": {"r²SCAN": -1.73, "RPBE": -1.89, "PBEsol": -1.7}, "initial-state_part_in_r²SCAN_eV": 1.19, "final-state_part_in_r²SCAN_eV": -2.92}], "in_r²SCAN": {"bader_charge_without_and_with_the_hole_e": [0.56, -0.82], "species'_gain_of_bader_electrons_with_the_hole": 0.83, "correction_for_the_hole's_images_already_included_eV": 0.0}}, {"line": "C 1s", "atom": "C5", "which_is": "C in imidazole, bonded to H, C and N", "atoms_like_it_with_itself": 1, "bond_lengths_ang": {"H": [1.08], "C": [1.37], "N": [1.37]}, "height_over_the_clean_face's_outermost_heavy_atom_ang": 4.3, "doubt": "With a hole in every cell the work function is under 2 eV, so the species probably draws too many electrons. In one such test, putting the holes twice as far apart cut those by 30%, and the line by 0.11 eV. The hole draws much of an electron from the slab, although it lies over 4 Å above the surface. That state may be weak in a spectrum, whose main line would then lie higher.", "binding_energy_eV": {"r²SCAN": 286.54, "RPBE": 286.42, "PBEsol": 286.51}, "shifts": [{"from": "free imidazole's C bonded to H, C and N (the one at 291.27 eV in r²SCAN, 1.37 and 1.37 Å from its heavy neighbours)", "eV": {"r²SCAN": -2.02, "RPBE": -2.14, "PBEsol": -1.95}, "initial-state_part_in_r²SCAN_eV": 1.17, "final-state_part_in_r²SCAN_eV": -3.19}], "in_r²SCAN": {"bader_charge_without_and_with_the_hole_e": [0.19, -0.81], "species'_gain_of_bader_electrons_with_the_hole": 0.96, "correction_for_the_hole's_images_already_included_eV": 0.0}}, {"line": "Ti 2p3/2", "atom": "Ti6", "which_is": "surface Ti bonded to 5 N, and to N of the species", "atoms_like_it_with_itself": 1, "bond_lengths_ang": {"N": [2.09, 2.12, 2.13, 2.13, 2.13], "species N": [2.25]}, "height_over_the_clean_face's_outermost_heavy_atom_ang": -0.1, "doubt": "With a hole in every cell the work function is under 2 eV, so the species probably draws too many electrons. In one such test, putting the holes twice as far apart cut those by 30%, and the line by 0.11 eV.", "binding_energy_eV": {"r²SCAN": 454.89, "RPBE": 454.88, "PBEsol": 454.88}, "shifts": [{"from": "the substrate's own line", "eV": {"r²SCAN": 0.16, "RPBE": 0.12, "PBEsol": 0.12}, "initial-state_part_in_r²SCAN_eV": 0.25, "final-state_part_in_r²SCAN_eV": -0.09}], "in_r²SCAN": {"bader_charge_without_and_with_the_hole_e": [1.88, 1.5], "correction_for_the_hole's_images_already_included_eV": 0.0}}], "agreement_of_the_functionals": {"shifts_whose_sign_they_agree_on": 8, "shifts_whose_sign_they_disagree_on": 0, "their_mean_span": "0.21 eV, or 9% of the shifts' mean size"}, "clean_face's_top_atoms'_binding_energies_in_r²SCAN_eV": ["N bonded to 5 Ti, 0.0 Å deep: 396.83", "Ti bonded to 5 N, 0.2 Å deep: 454.80", "N bonded to 6 Ti, 2.2 Å deep: 397.44", "Ti bonded to 6 N, 2.2 Å deep: 454.55"], "structure": {"about": "In Å, with z along the outward normal. The atoms with lines are numbered, and the rest of the species and the slab's nearest atoms follow.", "cell_ang": [[10.77, 0.0, 0.0], [0.0, 10.77, 0.0], [0.0, 0.0, 22.0]], "atoms": ["N1 0.00 0.00 0.00", "C2 1.06 0.20 0.76", "N3 0.71 0.15 2.07", "C4 -1.06 -0.18 0.85", "C5 -0.64 -0.09 2.14", "Ti6 -0.01 -0.01 -2.25", "H -2.05 -0.36 0.46", "H -1.15 -0.17 3.08", "H 1.34 0.28 2.84", "H 2.06 0.37 0.39", "N 0.00 -0.01 -4.34", "N -2.09 -0.43 -2.20", "N -0.42 2.08 -2.21", "N 0.41 -2.10 -2.21", "N 2.08 0.41 -2.19", "Ti -2.06 -0.42 -4.35", "Ti 0.41 -2.06 -4.35", "Ti 2.05 0.40 -4.35", "Ti -0.42 2.04 -4.35", "Ti -2.49 1.65 -2.35", "Ti -1.66 -2.50 -2.35", "Ti 2.48 -1.67 -2.35", "Ti 1.65 2.48 -2.35", "Ti 4.14 0.82 -2.36", "Ti -4.15 -0.84 -2.36"]}, "run_times": ["the ground state of a slab in VASP, in PBEsol and then RPBE and then r²SCAN (113 atoms): 2,528 s on 16 vCPUs (AMD EPYC).", "a core hole of a slab in VASP, in PBEsol and then RPBE and then r²SCAN, 6 runs (113 atoms): 3,377 to 5,621 s each on 16 vCPUs (AMD EPYC, Intel Xeon)."]}